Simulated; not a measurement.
{"formula": "BaRuInP", "space_group": "P4/nmm", "property": "electric field gradients and quadrupole couplings", "method": {"name": "r²SCAN+rVV10", "program": "dft", "known_error": "In our tests on 74 crystals, 83 quadrupole couplings of various elements lay typically 10% from the measured ones, and within 25% four times in five, though small ones can be far off."}, "notes": ["Spin–orbit coupling is left out, which can move the gradients at and beside In. In our tests it moved some heavy elements' by next to nothing, and Bi's in Bi₂Se₃ by over half."], "caution": "Some of these results are doubtful; see the notes after them.", "structure": {"origin_choice": 2, "cell": {"a": 4.091, "c": 12.107}, "sites": [["Ba", "2c", 0.25, 0.25, 0.2333], ["Ru", "2a", 0.75, 0.25, 0], ["In", "2b", 0.75, 0.25, 0.5], ["P", "2c", 0.25, 0.25, 0.9068]], "relaxed_in": "r²SCAN+rVV10", "starting_structure": "a calculated one from the Alexandria database"}, "values": {"sites": null}, "ground_state": {"method": "r²SCAN+rVV10", "program": "dft", "energy_above_hull_meV_per_atom": 116, "magnetic_order": "none"}, "notes_on_the_results": {"notes": ["The gradients are for atoms at rest. Vzz is the tensor's principal value of largest size, in 10²¹ V/m², and η its asymmetry. C_Q is the size of eQVzz/h, for ¹¹⁵In, which has spin 9/2 and Q = +772 mb (Stone, IAEA, INDC(NDS)-0833, 2021). None is given as a value, since a gradient at In didn't settle.", "The gradient at In didn't settle, since its Vzz of about +1.17 changes by 0.63 on a coarser mesh of k-points.", "Vzz at other sites: Ba −14.6, Ru +3.85, P −1.87.", "At another element's site that isn't called unsure, a coarser mesh of k-points may change the gradient by up to a quarter, or by 0.04 × 10²¹ V/m² where it is small."]}, "run_times": {"this_property": ["r²SCAN+rVV10 single point with electric field gradients, 2 runs (8 atoms): 9 s (968 k-points) and 11 s (1,960 k-points) on 16 vCPUs (AMD EPYC)."]}}